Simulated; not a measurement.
{"formula": "CaAlSiO4F", "space_group": "C2/c", "property": "point defect", "of": {"defect": "Ce on Ca's site"}, "method": {"name": "HSE06 supercell at one k-point, with the atoms held where r²SCAN left them after a search in PBEsol, and corrected for its size", "program": "VASP 6.6.1, with our DFT code for the band gap and the permittivities, and pydefect 0.10.1 for the correction", "known_error": "Levels of a 4f shell weren't checked against measurement, but in r²SCAN Eu's lay 1.1 and 2.9 eV nearer the valence band, in two crystals, than an empirical model of spectra puts them."}, "notes": ["Charges from +2 to −4 were calculated, in a supercell of 80 atoms whose images lie 9.8 Å apart. There, at one mean-value k-point, away from Γ, VASP relaxed 28 defect structures with PBEsol, and then, with r²SCAN, the best at each charge that the defect held. A relaxation stops, often at its first step in the second functional, once it is predicted to gain under 4 meV more in the first or 8 meV in the second, and that gain is counted. One that runs out of steps may have up to 50 meV left. The size correction (after Kumagai and Oba) uses a static permittivity of 7.2 to 12.4 by axis.", "VASP then ran HSE06 on six of the defect's structures and on the perfect cell, with the atoms held. Those are the states that were stable in r²SCAN or might become so, and the hybrid hasn't tested any other charge. The valence-band top is the perfect cell's highest level, moved by r²SCAN's step from its k-point to the true top, and the gap of 7.3 eV is HSE06's by our DFT code.", "Only the nearest neighbours are listed, so longer bonds may be left out.", "The remaining notes are on the crystal's structure and ground state.", "The gap in r²SCAN is typically 20 to 30% too narrow, by our tests."], "caution": "Some of these results are doubtful; see the notes after them.", "values": {"host_band_gap_eV": 7.27, "stable_charges": [2, 1, -1, -3], "transition_levels": [{"charges": "+2/+1", "above_valence_band_eV": 1.37, "below_conduction_band_eV": 5.9}, {"charges": "+1/-1", "above_valence_band_eV": 6.72, "below_conduction_band_eV": 0.54}, {"charges": "-1/-3", "above_valence_band_eV": 7.25, "below_conduction_band_eV": 0.02}]}, "structure": {"cell": {"a": 6.445, "b": 8.503, "c": 6.923, "beta": 114.81}, "sites": [["Ca", "4e", 0, 0.3356, 0.25], ["Al", "4a", 0, 0, 0], ["Si", "4e", 0, 0.6855, 0.25], ["O", "8f", 0.0981, 0.2054, 0.6113], ["O", "8f", 0.196, 0.4345, 0.9075], ["F", "4e", 0, 0.0676, 0.25]], "relaxed_in": "r²SCAN", "starting_structure": "a measured one from the Crystallography Open Database"}, "ground_state": {"method": "r²SCAN", "program": "our DFT code", "energy_above_hull_meV_per_atom": 0, "magnetic_order": "none"}, "notes_on_the_results": {"notes": ["As the Fermi level rises through the gap, the defect's charge goes from +2 to +1, then −1, then −3. (+2/+1) lies 1.37 eV above the valence-band top and 5.90 eV below the conduction-band bottom. (+1/−1) lies 6.72 eV above the valence-band top and 0.54 eV below the conduction-band bottom. It takes more than one electron at once (negative U), and there the charge 0 lies 0.23 eV higher. (−1/−3) lies 7.25 eV above the valence-band top and 0.02 eV below the conduction-band bottom. It takes more than one electron at once (negative U), and there the charge −2 lies 0.20 eV higher.", "Counting from the valence-band top, the study from r²SCAN's energies, in the same gap, has (+2/+1) at 1.93 eV; (+1/0) at 6.56 eV; (0/−1) at 6.98 eV; (−1/−2) at 7.17 eV; (−2/−3) at 7.18 eV.", "At a charge of +2, it has 6 O at 2.24 to 2.48 Å and 1 F at 2.35 Å, where Ca had 1 F at 2.28 Å and 6 O at 2.33 to 2.56 Å. At a charge of +1, with one unpaired electron and 99% of the atoms' spin on one Ce, it has 6 O at 2.33 to 2.59 Å and 1 F at 2.37 Å, where Ca had 1 F at 2.28 Å and 6 O at 2.33 to 2.56 Å. At a charge of −1, with one unpaired electron and 98% of the atoms' spin on one Ce, it has 6 O at 2.38 to 2.83 Å and 1 F at 2.40 Å, where Ca had 1 F at 2.28 Å and 6 O at 2.33 to 2.56 Å, and lies 0.3 Å off the site, and one O atom has moved 0.9 Å away from the defect's site. At a charge of −3, with one unpaired electron and 97% of the atoms' spin on one Ce, it has 6 O at 2.44 to 2.82 Å, 1 F at 2.46 Å and 1 Si at 2.71 Å, where Ca had 1 F at 2.28 Å and 6 O at 2.33 to 2.56 Å, and one Ca atom has moved 1.0 Å off its site.", "At a charge of +1, HSE06 leaves a force of 0.7 eV/Å, net of any in the perfect cell, on an atom, so that state might gain up to some tenths of an eV by relaxing.", "Where Ce has a partly filled d or f shell, its levels are less sure, since its structures and spins are r²SCAN's, and a hybrid too can misplace such a shell. Spin–orbit coupling is left out, though it is strong in the f shell of Ce. That near the conduction-band bottom, and at so high a charge, (−1/−3) may not lie in the gap at all, given the error of the correction for the cell's size.", "HSE06 often makes so wide a gap too narrow, by a few tenths of an eV or, in the widest, by over 2 eV, so levels may lie further from one edge or both than is given, and one just inside the true gap may be missed."]}, "run_times": {"this_property": ["Our DFT code, r²SCAN single point (16 atoms, 63 k-points): 8 s on 4 vCPUs (AMD EPYC).", "Our DFT code, HSE06 single point (16 atoms, 30 k-points): 19 s on 16 vCPUs (AMD EPYC).", "Our DFT code, r²SCAN single point with band energies (16 atoms, 135 k-points, bands at 4 k-points): 17 s on 4 vCPUs (AMD EPYC).", "Our DFT code, r²SCAN DFPT Γ-point phonons, permittivity and Born charges with their ground state (16 atoms, 63 k-points, further k-points of its own for the field's response): 32 s on 16 vCPUs (AMD EPYC).", "pydefect, finite-size charge corrections, 32 runs: 2 to 4 s each on 4 vCPUs, summing to 74 s.", "Its runs, timed or not, include those on the perfect crystal, and the semilocal search for the defect's structures."]}}